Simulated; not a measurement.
{"formula": "Gd2Mo3O12", "space_group": "P-42_1m", "property": "shifts of the vibrations at Γ with pressure", "method": {"name": "harmonic modes at Γ, from force constants by displacements in r²SCAN, in cells with 2% less and more volume, with the shape and atoms relaxed, in the same magnetic order", "program": "The DFT code, with our own scripts for the modes and their slopes", "known_error": "We haven't tested a magnet's slopes against measurement, but in 14 insulators without moments, half of 62 measured slopes, all under 10 cm⁻¹ per GPa, were met within 0.4."}, "notes": ["A Grüneisen parameter is −d ln ν/d ln V, and a slope is that times the frequency over the bulk modulus, both at zero pressure and 0 K.", "Under 50 cm⁻¹ neither a Grüneisen parameter nor a slope counts as a value, since a small error in the forces can change them much.", "In our tests, two codes' Grüneisen parameters differed by up to 0.15 for lines above 170 cm⁻¹, and mostly by up to 0.4 for those from 90 to 150, and none under 90 was compared. For a line near 90 cm⁻¹ that pressure softens fast, they were −5.9 and −4.4.", "Polar modes are taken at their transverse frequencies.", "The magnetic order lowers the symmetry, and so splits some lines. Their means are given.", "The remaining notes are on the crystal's structure and ground state.", "A real form can lie above another if it is made at high pressure or temperature. DFT can also misrank two forms, as r²SCAN puts rutile above anatase, and hcp Co above bcc.", "In a wide-gap oxide of Ti, V, Nb, Ta, Mo or W, the gap in r²SCAN is typically 0 to 15% below the measured edge of absorption, by our tests.", "r²SCAN can choose the wrong magnetic order, or give one to a crystal that really has none."], "caution": "Some of these results are doubtful; see the notes after them.", "structure": {"cell": {"a": 7.437, "c": 10.67}, "sites": [["Gd", "4e", 0.1875, 0.6875, 0.2615], ["Mo", "2a", 0, 0, 0], ["Mo", "4e", 0.2076, 0.7076, 0.6445], ["O", "4e", 0.1952, 0.6952, 0.4807], ["O", "4e", 0.3726, 0.8726, 0.6899], ["O", "8f", 0.0019, 0.2255, 0.7038], ["O", "8f", 0.0404, 0.8113, 0.0958]], "relaxed_in": "r²SCAN", "starting_structure": "a calculated one from the Materials Project"}, "values": {"highest_mode_slope_cm-1_per_GPa": 5.4, "highest_mode_gruneisen_parameter": 0.34, "least_gruneisen_parameter_of_modes_from_50_cm-1": -2.7, "modes": [{"frequency_cm-1": 36, "symmetry": "E", "allowed_in": "Raman and infrared", "gruneisen_parameter": null, "slope_cm-1_per_GPa": null, "kinetic_energy_and_motion": "O 69%, Gd 18%; turns MoO₄ groups"}, {"frequency_cm-1": 39, "symmetry": "A2", "allowed_in": "neither Raman nor infrared", "gruneisen_parameter": null, "slope_cm-1_per_GPa": null, "kinetic_energy_and_motion": "O 85%; turns MoO₄ groups"}, {"frequency_cm-1": 52, "symmetry": "E", "allowed_in": "Raman and infrared", "gruneisen_parameter": -0.9, "slope_cm-1_per_GPa": -0.8, "kinetic_energy_and_motion": "Gd 48%, Mo 29%, O 23%"}, {"frequency_cm-1": 57, "symmetry": "B1", "allowed_in": "Raman", "gruneisen_parameter": -1.9, "slope_cm-1_per_GPa": -1.8, "kinetic_energy_and_motion": "Gd 55%, Mo 25%, O 20%"}, {"frequency_cm-1": 74, "symmetry": "A2", "allowed_in": "neither Raman nor infrared", "gruneisen_parameter": -2.7, "slope_cm-1_per_GPa": -3.2, "kinetic_energy_and_motion": "O 62%, Gd 37%; turns MoO₄ groups"}, {"frequency_cm-1": 85, "symmetry": "B1", "allowed_in": "Raman", "gruneisen_parameter": -0.6, "slope_cm-1_per_GPa": -0.8, "kinetic_energy_and_motion": "O 66%, Mo 31%; shifts MoO₄ groups"}, {"frequency_cm-1": 89, "symmetry": "E", "allowed_in": "Raman and infrared", "gruneisen_parameter": 0.9, "slope_cm-1_per_GPa": 1.3, "kinetic_energy_and_motion": "Mo 49%, O 49%; shifts MoO₄ groups"}, {"frequency_cm-1": 92, "symmetry": "B2", "allowed_in": "Raman and infrared", "gruneisen_parameter": -2.5, "slope_cm-1_per_GPa": -3.7, "kinetic_energy_and_motion": "O 66%, Mo 26%"}, {"frequency_cm-1": 94, "symmetry": "E", "allowed_in": "Raman and infrared", "gruneisen_parameter": 0.2, "slope_cm-1_per_GPa": 0.3, "kinetic_energy_and_motion": "Mo 37%, O 35%, Gd 28%; shifts MoO₄ groups"}, {"frequency_cm-1": 98, "symmetry": "A2", "allowed_in": "neither Raman nor infrared", "gruneisen_parameter": -0.9, "slope_cm-1_per_GPa": -1.4, "kinetic_energy_and_motion": "O 55%, Mo 43%; shifts MoO₄ groups"}, {"frequency_cm-1": 98, "symmetry": "A1", "allowed_in": "Raman", "gruneisen_parameter": 1.2, "slope_cm-1_per_GPa": 2.0, "kinetic_energy_and_motion": "Gd 57%, Mo 26%, O 17%"}, {"frequency_cm-1": 113, "symmetry": "E", "allowed_in": "Raman and infrared", "gruneisen_parameter": -0.1, "slope_cm-1_per_GPa": -0.2, "kinetic_energy_and_motion": "O 54%, Mo 39%; shifts MoO₄ groups"}, {"frequency_cm-1": 115, "symmetry": "B2", "allowed_in": "Raman and infrared", "gruneisen_parameter": 1.6, "slope_cm-1_per_GPa": 3.0, "kinetic_energy_and_motion": "Gd 76%, O 20%"}, {"frequency_cm-1": 116, "symmetry": "B1", "allowed_in": "Raman", "gruneisen_parameter": -0.5, "slope_cm-1_per_GPa": -0.9, "kinetic_energy_and_motion": "O 75%, Mo 19%; turns MoO₄ groups"}, {"frequency_cm-1": 132, "symmetry": "E", "allowed_in": "Raman and infrared", "gruneisen_parameter": -0.7, "slope_cm-1_per_GPa": -1.5, "kinetic_energy_and_motion": "O 63%, Gd 22%"}, {"frequency_cm-1": 134, "symmetry": "A1", "allowed_in": "Raman", "gruneisen_parameter": -0.1, "slope_cm-1_per_GPa": -0.3, "kinetic_energy_and_motion": "Mo 49%, O 29%, Gd 21%; shifts MoO₄ groups"}, {"frequency_cm-1": 140, "symmetry": "E", "allowed_in": "Raman and infrared", "gruneisen_parameter": 0.3, "slope_cm-1_per_GPa": 0.6, "kinetic_energy_and_motion": "O 52%, Gd 30%, Mo 18%"}, {"frequency_cm-1": 144, "symmetry": "E", "allowed_in": "Raman and infrared", "gruneisen_parameter": 0.8, "slope_cm-1_per_GPa": 1.9, "kinetic_energy_and_motion": "O 52%, Gd 24%, Mo 24%"}, {"frequency_cm-1": 145, "symmetry": "A1", "allowed_in": "Raman", "gruneisen_parameter": 1.0, "slope_cm-1_per_GPa": 2.2, "kinetic_energy_and_motion": "Gd 58%, O 31%"}, {"frequency_cm-1": 157, "symmetry": "A2", "allowed_in": "neither Raman nor infrared", "gruneisen_parameter": 1.4, "slope_cm-1_per_GPa": 3.5, "kinetic_energy_and_motion": "O 80%; turns MoO₄ groups"}, {"frequency_cm-1": 159, "symmetry": "B2", "allowed_in": "Raman and infrared", "gruneisen_parameter": 0.9, "slope_cm-1_per_GPa": 2.4, "kinetic_energy_and_motion": "Mo 51%, O 30%, Gd 19%; shifts MoO₄ groups"}, {"frequency_cm-1": 160, "symmetry": "E", "allowed_in": "Raman and infrared", "gruneisen_parameter": 0.5, "slope_cm-1_per_GPa": 1.4, "kinetic_energy_and_motion": "O 70%, Gd 20%; turns MoO₄ groups"}, {"frequency_cm-1": 160, "symmetry": "A1", "allowed_in": "Raman", "gruneisen_parameter": 2.3, "slope_cm-1_per_GPa": 5.8, "kinetic_energy_and_motion": "O 36%, Gd 35%, Mo 29%"}, {"frequency_cm-1": 170, "symmetry": "B1", "allowed_in": "Raman", "gruneisen_parameter": -0.06, "slope_cm-1_per_GPa": -0.2, "kinetic_energy_and_motion": "O 56%, Mo 32%"}, {"frequency_cm-1": 182, "symmetry": "E", "allowed_in": "Raman and infrared", "gruneisen_parameter": 1.21, "slope_cm-1_per_GPa": 3.5, "kinetic_energy_and_motion": "O 56%, Gd 27%, Mo 17%"}, {"frequency_cm-1": 184, "symmetry": "B2", "allowed_in": "Raman and infrared", "gruneisen_parameter": 1.01, "slope_cm-1_per_GPa": 3.0, "kinetic_energy_and_motion": "Mo 39%, Gd 35%, O 27%"}, {"frequency_cm-1": 189, "symmetry": "A1", "allowed_in": "Raman", "gruneisen_parameter": 1.68, "slope_cm-1_per_GPa": 5.1, "kinetic_energy_and_motion": "O 81%; turns MoO₄ groups"}, {"frequency_cm-1": 195, "symmetry": "A2", "allowed_in": "neither Raman nor infrared", "gruneisen_parameter": 3.28, "slope_cm-1_per_GPa": 10.2, "kinetic_energy_and_motion": "O 52%, Gd 33%; stretches Gd–O"}, {"frequency_cm-1": 197, "symmetry": "B1", "allowed_in": "Raman", "gruneisen_parameter": 2.22, "slope_cm-1_per_GPa": 7.0, "kinetic_energy_and_motion": "O 62%, Gd 22%, Mo 16%; stretches Gd–O"}, {"frequency_cm-1": 198, "symmetry": "E", "allowed_in": "Raman and infrared", "gruneisen_parameter": 1.02, "slope_cm-1_per_GPa": 3.2, "kinetic_energy_and_motion": "O 70%, Gd 23%; turns MoO₄ groups"}, {"frequency_cm-1": 199, "symmetry": "B2", "allowed_in": "Raman and infrared", "gruneisen_parameter": 1.4, "slope_cm-1_per_GPa": 4.4, "kinetic_energy_and_motion": "O 41%, Mo 39%, Gd 20%; shifts MoO₄ groups"}, {"frequency_cm-1": 228, "symmetry": "E", "allowed_in": "Raman and infrared", "gruneisen_parameter": 1.8, "slope_cm-1_per_GPa": 6.5, "kinetic_energy_and_motion": "O 83%; turns MoO₄ groups"}, {"frequency_cm-1": 230, "symmetry": "A1", "allowed_in": "Raman", "gruneisen_parameter": 0.71, "slope_cm-1_per_GPa": 2.6, "kinetic_energy_and_motion": "O 87%; turns MoO₄ groups"}, {"frequency_cm-1": 277, "symmetry": "E", "allowed_in": "Raman and infrared", "gruneisen_parameter": -0.5, "slope_cm-1_per_GPa": -2.2, "kinetic_energy_and_motion": "O 88%; bends MoO₄ groups"}, {"frequency_cm-1": 279, "symmetry": "B1", "allowed_in": "Raman", "gruneisen_parameter": -0.86, "slope_cm-1_per_GPa": -3.8, "kinetic_energy_and_motion": "O 85%; bends MoO₄ groups"}, {"frequency_cm-1": 294, "symmetry": "E", "allowed_in": "Raman and infrared", "gruneisen_parameter": -0.29, "slope_cm-1_per_GPa": -1.4, "kinetic_energy_and_motion": "O 87%; bends MoO₄ groups"}, {"frequency_cm-1": 299, "symmetry": "A1", "allowed_in": "Raman", "gruneisen_parameter": -0.11, "slope_cm-1_per_GPa": -0.6, "kinetic_energy_and_motion": "O 94%; bends MoO₄ groups"}, {"frequency_cm-1": 300, "symmetry": "B1", "allowed_in": "Raman", "gruneisen_parameter": 0.02, "slope_cm-1_per_GPa": 0.1, "kinetic_energy_and_motion": "O 87%; bends MoO₄ groups"}, {"frequency_cm-1": 307, "symmetry": "A2", "allowed_in": "neither Raman nor infrared", "gruneisen_parameter": -0.07, "slope_cm-1_per_GPa": -0.3, "kinetic_energy_and_motion": "O 99%; bends MoO₄ groups"}, {"frequency_cm-1": 311, "symmetry": "E", "allowed_in": "Raman and infrared", "gruneisen_parameter": -0.02, "slope_cm-1_per_GPa": -0.1, "kinetic_energy_and_motion": "O 78%, Mo 22%; bends MoO₄ groups"}, {"frequency_cm-1": 314, "symmetry": "B2", "allowed_in": "Raman and infrared", "gruneisen_parameter": -0.65, "slope_cm-1_per_GPa": -3.2, "kinetic_energy_and_motion": "O 81%, Mo 19%; bends MoO₄ groups"}, {"frequency_cm-1": 318, "symmetry": "A1", "allowed_in": "Raman", "gruneisen_parameter": -0.07, "slope_cm-1_per_GPa": -0.4, "kinetic_energy_and_motion": "O 88%; bends MoO₄ groups"}, {"frequency_cm-1": 326, "symmetry": "B2", "allowed_in": "Raman and infrared", "gruneisen_parameter": -0.11, "slope_cm-1_per_GPa": -0.6, "kinetic_energy_and_motion": "O 91%; bends MoO₄ groups"}, {"frequency_cm-1": 326, "symmetry": "B1", "allowed_in": "Raman", "gruneisen_parameter": 0.78, "slope_cm-1_per_GPa": 4.1, "kinetic_energy_and_motion": "O 98%; bends MoO₄ groups"}, {"frequency_cm-1": 327, "symmetry": "E", "allowed_in": "Raman and infrared", "gruneisen_parameter": 0.01, "slope_cm-1_per_GPa": 0.1, "kinetic_energy_and_motion": "O 94%; bends MoO₄ groups"}, {"frequency_cm-1": 330, "symmetry": "B2", "allowed_in": "Raman and infrared", "gruneisen_parameter": 0.46, "slope_cm-1_per_GPa": 2.5, "kinetic_energy_and_motion": "O 96%; bends MoO₄ groups"}, {"frequency_cm-1": 337, "symmetry": "A2", "allowed_in": "neither Raman nor infrared", "gruneisen_parameter": 0.01, "slope_cm-1_per_GPa": 0.1, "kinetic_energy_and_motion": "O 97%; bends MoO₄ groups"}, {"frequency_cm-1": 349, "symmetry": "E", "allowed_in": "Raman and infrared", "gruneisen_parameter": 0.85, "slope_cm-1_per_GPa": 4.7, "kinetic_energy_and_motion": "O 83%, Mo 15%; bends MoO₄ groups"}, {"frequency_cm-1": 353, "symmetry": "A1", "allowed_in": "Raman", "gruneisen_parameter": 0.14, "slope_cm-1_per_GPa": 0.8, "kinetic_energy_and_motion": "O 85%; bends MoO₄ groups"}, {"frequency_cm-1": 355, "symmetry": "E", "allowed_in": "Raman and infrared", "gruneisen_parameter": 0.7, "slope_cm-1_per_GPa": 4.0, "kinetic_energy_and_motion": "O 84%; bends MoO₄ groups"}, {"frequency_cm-1": 358, "symmetry": "B2", "allowed_in": "Raman and infrared", "gruneisen_parameter": 0.79, "slope_cm-1_per_GPa": 4.5, "kinetic_energy_and_motion": "O 94%; bends MoO₄ groups"}, {"frequency_cm-1": 362, "symmetry": "A1", "allowed_in": "Raman", "gruneisen_parameter": 0.21, "slope_cm-1_per_GPa": 1.2, "kinetic_energy_and_motion": "O 93%; bends MoO₄ groups"}, {"frequency_cm-1": 364, "symmetry": "B2", "allowed_in": "Raman and infrared", "gruneisen_parameter": 0.01, "slope_cm-1_per_GPa": 0.1, "kinetic_energy_and_motion": "O 85%; bends MoO₄ groups"}, {"frequency_cm-1": 372, "symmetry": "B1", "allowed_in": "Raman", "gruneisen_parameter": 1.22, "slope_cm-1_per_GPa": 7.3, "kinetic_energy_and_motion": "O 94%; bends MoO₄ groups"}, {"frequency_cm-1": 377, "symmetry": "A2", "allowed_in": "neither Raman nor infrared", "gruneisen_parameter": 1.13, "slope_cm-1_per_GPa": 6.8, "kinetic_energy_and_motion": "O 91%; bends MoO₄ groups"}, {"frequency_cm-1": 398, "symmetry": "E", "allowed_in": "Raman and infrared", "gruneisen_parameter": 1.07, "slope_cm-1_per_GPa": 6.8, "kinetic_energy_and_motion": "O 87%; bends MoO₄ groups"}, {"frequency_cm-1": 745, "symmetry": "E", "allowed_in": "Raman and infrared", "gruneisen_parameter": 0.71, "slope_cm-1_per_GPa": 8.5, "kinetic_energy_and_motion": "O 78%, Mo 22%; stretches Mo–O antisymmetrically"}, {"frequency_cm-1": 807, "symmetry": "A1", "allowed_in": "Raman", "gruneisen_parameter": 0.7, "slope_cm-1_per_GPa": 9.0, "kinetic_energy_and_motion": "O 81%, Mo 19%; stretches Mo–O antisymmetrically"}, {"frequency_cm-1": 808, "symmetry": "B1", "allowed_in": "Raman", "gruneisen_parameter": 0.44, "slope_cm-1_per_GPa": 5.7, "kinetic_energy_and_motion": "O 79%, Mo 21%; stretches Mo–O antisymmetrically"}, {"frequency_cm-1": 815, "symmetry": "B2", "allowed_in": "Raman and infrared", "gruneisen_parameter": 0.7, "slope_cm-1_per_GPa": 9.2, "kinetic_energy_and_motion": "O 81%, Mo 19%; stretches Mo–O antisymmetrically"}, {"frequency_cm-1": 822, "symmetry": "E", "allowed_in": "Raman and infrared", "gruneisen_parameter": 0.48, "slope_cm-1_per_GPa": 6.3, "kinetic_energy_and_motion": "O 79%, Mo 21%; stretches Mo–O antisymmetrically"}, {"frequency_cm-1": 842, "symmetry": "E", "allowed_in": "Raman and infrared", "gruneisen_parameter": 0.46, "slope_cm-1_per_GPa": 6.2, "kinetic_energy_and_motion": "O 79%, Mo 21%; stretches Mo–O antisymmetrically"}, {"frequency_cm-1": 848, "symmetry": "E", "allowed_in": "Raman and infrared", "gruneisen_parameter": 0.36, "slope_cm-1_per_GPa": 4.9, "kinetic_energy_and_motion": "O 79%, Mo 21%; stretches Mo–O antisymmetrically"}, {"frequency_cm-1": 848, "symmetry": "B2", "allowed_in": "Raman and infrared", "gruneisen_parameter": 0.39, "slope_cm-1_per_GPa": 5.3, "kinetic_energy_and_motion": "O 80%, Mo 20%; stretches Mo–O antisymmetrically"}, {"frequency_cm-1": 854, "symmetry": "B1", "allowed_in": "Raman", "gruneisen_parameter": 0.37, "slope_cm-1_per_GPa": 5.1, "kinetic_energy_and_motion": "O 78%, Mo 22%; stretches Mo–O antisymmetrically"}, {"frequency_cm-1": 856, "symmetry": "A2", "allowed_in": "neither Raman nor infrared", "gruneisen_parameter": 0.38, "slope_cm-1_per_GPa": 5.2, "kinetic_energy_and_motion": "O 78%, Mo 22%; stretches Mo–O antisymmetrically"}, {"frequency_cm-1": 857, "symmetry": "A1", "allowed_in": "Raman", "gruneisen_parameter": 0.52, "slope_cm-1_per_GPa": 7.2, "kinetic_energy_and_motion": "O 79%, Mo 21%; stretches Mo–O antisymmetrically"}, {"frequency_cm-1": 928, "symmetry": "E", "allowed_in": "Raman and infrared", "gruneisen_parameter": 0.3, "slope_cm-1_per_GPa": 4.4, "kinetic_energy_and_motion": "O 85%, Mo 15%; stretches Mo–O antisymmetrically"}, {"frequency_cm-1": 956, "symmetry": "B2", "allowed_in": "Raman and infrared", "gruneisen_parameter": 0.42, "slope_cm-1_per_GPa": 6.4, "kinetic_energy_and_motion": "O 99%; stretches Mo–O symmetrically"}, {"frequency_cm-1": 959, "symmetry": "E", "allowed_in": "Raman and infrared", "gruneisen_parameter": 0.4, "slope_cm-1_per_GPa": 6.1, "kinetic_energy_and_motion": "O 98%; stretches Mo–O"}, {"frequency_cm-1": 960, "symmetry": "A2", "allowed_in": "neither Raman nor infrared", "gruneisen_parameter": 0.24, "slope_cm-1_per_GPa": 3.7, "kinetic_energy_and_motion": "O 100%; stretches Mo–O symmetrically"}, {"frequency_cm-1": 962, "symmetry": "A1", "allowed_in": "Raman", "gruneisen_parameter": 0.38, "slope_cm-1_per_GPa": 5.9, "kinetic_energy_and_motion": "O 99%; stretches Mo–O symmetrically"}, {"frequency_cm-1": 974, "symmetry": "A1", "allowed_in": "Raman", "gruneisen_parameter": 0.26, "slope_cm-1_per_GPa": 4.1, "kinetic_energy_and_motion": "O 100%; stretches Mo–O symmetrically"}, {"frequency_cm-1": 991, "symmetry": "B2", "allowed_in": "Raman and infrared", "gruneisen_parameter": 0.34, "slope_cm-1_per_GPa": 5.4, "kinetic_energy_and_motion": "O 84%, Mo 16%; stretches Mo–O antisymmetrically"}], "bulk_modulus_GPa": 62, "percent_change_of_axes_for_1_percent_of_volume": {"a": 0.32, "c": 0.36}}, "ground_state": {"method": "r²SCAN", "program": "dft", "energy_above_hull_meV_per_atom": 10, "magnetic_order": "antiferromagnetic", "kind_of_order_is_decided_in_this_method": false}, "notes_on_the_results": {"notes": ["Its harmonic spectrum, by frozen waves, has a mode of 41i cm⁻¹ at A, so the crystal may distort at 0 K, and all of this is for the undistorted structure.", "The remaining notes are on the crystal's structure and ground state.", "The crystal lies 10 meV per atom above another structure of this formula, a measured one (COD 4002087) in space group C2/c.", "The magnetic order is undecided, since the lowest states are too close to rank with confidence."]}, "run_times": {"this_property": ["r²SCAN relaxation in a fixed cell, 6 runs (34 atoms, 64 k-points, spin-polarised): from 2.2 min (3 steps) to 4.5 min (6 steps) on 16 vCPUs (AMD EPYC), summing to 20 min.", "r²SCAN finite-difference Γ-point phonons with their ground state, 3 runs (34 atoms, 3×3×3 k-mesh, spin-polarised): 75 to 82 min each on 16 vCPUs (AMD EPYC), summing to 3.9 h.", "Together these used 68 vCPU-hours."]}}